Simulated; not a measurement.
{"material": "amorphous SiO₂/largely crystalline HfO₂ with an oxide layer of 50% P and 50% Yb, at 3.6×10¹⁴ cations/cm²", "family": "thinner and thicker dipole layers between amorphous silica and largely crystalline hafnia", "design": {"dopant": "P", "codopant": "Yb", "share": 50, "cations": 4}, "added_cations_1e14_per_cm2": {"P": 1.81, "Yb": 1.81}, "method": "Learned potentials made this structure. NEP89 quenched the two films, and PET-MAD relaxed them, and then, with every mass set to 25 u, melted the middle of the stack at 5000 K, held it at 3200 K for 4.5 ps, cooled it to 1400 K in 9 ps and then to 100 K, and relaxed it. r²SCAN in VASP at 420 eV (PAW, Γ point, dipole correction) then relaxed it for up to 12 steps, towards 0.12 eV/Å. Atoms tagged 0 stayed where the potentials put them, and those tagged 2 moved as one body. A threshold shift is the vacuum step of a blank, which is the same stack with a layer of HfO₂, less this stack's. The learned potential is poor for open 4f shells, so it melted Lu in place of Yb, and only the DFT relaxation tells the two apart. There Yb is trivalent, with its 4f electrons held in the core, so their levels are left out of the gap. In trials with P alone, at eight cations a cell, no chain of bonds joined the silica to the hafnia in 3 of 16 cells. The shift of such a cell is that of two separate faces with the oxide between them, and not of a bonded gate stack. Our DFT code has no PAW file of Eu, Gd or Yb with 4f in the core, so VASP calculated these cells. The undoped ones are our DFT code's. The blank's layer has as many cations as this one. What HSE06 adds to the blank is taken from a blank with eight. No cell was tested for whether bonds still join the silica to the hafnia.", "check_against_measurements": "At this dose the method failed its check. With La, Al and Y, mean shifts from the blank were 0.165 V off, where predicting no shift gives 0.166, though the three came out in the measured order. From the stack with no layer, which wasn't the check's zero, they were 0.05 V off. The measured values were interpolated or scaled from other doses, and the other elements and quantities are unchecked at this one. No measured shift was compared for P. No measured shift was compared for Yb.", "limits": "There is no silicon channel, gate metal or fixed charge, and the layer was put at the interface by hand. The potentials have no explicit long-range electrostatics. PET-MAD's energies favour large dipoles more than r²SCAN's do, so it probably exaggerates differences between layers. The slab's free faces can set its gap. The melt's height is fixed by an assumed volume for each oxide, which the added thickness mostly repeats.", "note": "This is one small glass. Its step scatters from glass to glass by 0.6 to 1.2 V, depending on the layer, so only the mean of many is a prediction. A state's shares are of its weight inside VASP's PAW spheres, and another division would give other shares.", "zero_of_the_shifts": "The blank only adds HfO₂ to HfO₂, which should shift nothing, yet its vacuum step lies 0.21 ± 0.05 V from that of the stack with no layer, for an unknown cause. So the zero of these shifts is unsure by about that much, and those from the blank were mostly more negative than the measured ones. This layer's mean shift is negative from the blank and positive from the stack with no layer, so the calculation doesn't show which way it moves a threshold.", "threshold_shift_of_all_cells_V": {"mean": -0.205, "standard_error": 0.078, "cells": 126, "mean_from_the_stack_with_no_layer": 0.014}, "r2SCAN": {"vacuum_step_hafnia_less_silica_eV": -1.266, "slab_gap_eV": 4.301, "highest_filled_state_shares": {"Si": 0.0, "O": 0.92, "Hf": 0.07, "Yb": 0.0, "P": 0.0}, "lowest_empty_state_shares": {"Si": 0.0, "O": 0.14, "Hf": 0.86, "Yb": 0.0, "P": 0.0}, "threshold_shift_V": -0.693, "largest_force_left_eV_per_angstrom": 0.146, "dopants": {"P": {"effective_coordination_number": 3.95, "oxygen_bond_angstrom": 1.537, "share_of_its_oxygens_on_Si": 0.0, "share_of_its_oxygens_on_Hf": 0.88}, "Yb": {"effective_coordination_number": 5.75, "oxygen_bond_angstrom": 2.258, "share_of_its_oxygens_on_Si": 0.3, "share_of_its_oxygens_on_Hf": 0.7}}, "Si_O_Si_bridges": 46, "oxygens_on_one_Si": 4, "O_O_bonds": 0}, "structure_from_the_learned_potentials": {"cell_angstrom": [10.5, 10.5, 28.0], "elements": "Si Si Si O Si O Si O O O O Si Si Si Si O O Si O Si Si O O Si O Si O O Si O O Si O Si O Si Si O Si Si Si O O O O O O O O Si O O O O Si O O O O O O O O O O O O O O O O O O Hf Hf O O O O O O O O O Hf O O O O O O O O Hf O O O Hf O Hf O O Hf O Hf Hf Hf O O O Hf O O Hf Hf O O Hf O O Hf Hf O O O Hf Hf O O Hf Hf O Hf O O O O Hf Hf O O Hf O O Yb O O O P O O Yb P O O O", "tags": "101111000111011101011101101001101000010001110000010101001001000001010111211112112111222122212111221211221122222222112222112121111211212112121221111111111111", "positions_angstrom": [[2.585, 6.556, 11.336], [4.583, 10.281, 6.077], [5.319, 5.749, 11.005], [7.898, 10.221, 11.914], [0.669, 9.033, 11.515], [7.439, 3.7, 10.007], [7.96, 3.932, 8.463], [3.571, 0.845, 5.319], [2.392, 4.998, 7.581], [2.952, 3.902, 13.439], [5.68, 6.624, 9.666], [8.191, 6.126, 11.648], [2.43, 1.911, 5.836], [2.357, 1.082, 11.304], [5.873, 2.959, 10.027], [3.15, 0.831, 9.908], [4.439, 0.126, 7.68], [1.733, 3.822, 12.397], [9.932, 1.533, 7.335], [9.202, 3.414, 12.934], [7.945, 1.131, 11.127], [4.098, 6.358, 11.917], [4.771, 2.489, 8.858], [8.588, 9.062, 12.838], [5.017, 4.159, 10.744], [3.667, 1.329, 8.482], [2.966, 6.554, 9.755], [2.744, 3.464, 5.408], [8.448, 7.494, 6.634], [8.43, 7.57, 12.274], [1.159, 0.002, 11.128], [3.612, 7.319, 6.364], [1.622, 5.296, 11.714], [7.721, 10.218, 5.895], [0.664, 5.128, 5.715], [2.115, 6.365, 8.412], [6.062, 6.389, 8.102], [8.831, 2.237, 11.908], [2.249, 4.91, 5.956], [8.604, 1.15, 8.189], [9.87, 1.815, 5.732], [1.829, 2.645, 11.288], [10.287, 8.44, 10.287], [8.723, 6.284, 10.092], [9.361, 3.34, 5.394], [0.924, 1.578, 5.267], [7.606, 2.42, 8.004], [9.434, 7.773, 7.912], [8.337, 8.736, 5.593], [9.864, 7.198, 9.349], [4.711, 6.505, 7.242], [3.107, 0.845, 12.691], [7.852, 10.403, 7.508], [6.392, 1.626, 10.849], [9.651, 4.77, 6.138], [9.295, 4.494, 7.71], [0.616, 6.259, 9.002], [6.132, 10.405, 5.55], [3.072, 6.178, 5.308], [8.965, 4.907, 12.374], [4.128, 8.732, 5.778], [7.008, 7.414, 7.328], [8.808, 6.131, 5.803], [6.715, 4.896, 8.092], [2.352, 7.602, 7.374], [10.216, 9.309, 12.813], [8.712, 0.802, 5.152], [1.857, 7.935, 11.797], [2.51, 1.845, 7.463], [8.79, 0.878, 9.751], [6.637, 5.825, 11.909], [0.352, 3.444, 13.274], [8.661, 1.639, 22.775], [0.893, 6.791, 18.805], [9.439, 10.159, 18.445], [10.194, 5.237, 15.607], [4.578, 8.806, 19.226], [8.631, 3.39, 20.82], [8.812, 2.706, 16.813], [4.955, 2.12, 14.891], [0.976, 8.625, 22.848], [6.296, 2.814, 17.621], [6.076, 6.889, 17.889], [10.043, 5.323, 19.228], [4.785, 5.127, 21.304], [8.664, 8.631, 22.784], [8.628, 10.378, 20.828], [2.705, 9.121, 14.999], [5.905, 3.38, 21.008], [3.415, 1.632, 22.786], [8.634, 6.889, 20.819], [6.099, 4.415, 15.51], [0.661, 6.884, 21.019], [2.588, 3.462, 17.991], [4.816, 5.13, 19.249], [7.764, 4.982, 18.448], [3.417, 8.622, 22.775], [7.375, 6.88, 22.401], [0.984, 10.098, 17.683], [10.041, 5.135, 21.306], [0.626, 3.411, 17.718], [5.262, 8.72, 15.389], [7.37, 3.385, 22.401], [3.382, 6.861, 20.826], [7.935, 7.043, 18.654], [0.578, 9.508, 15.732], [10.041, 8.63, 21.317], [3.376, 10.384, 20.83], [3.376, 3.372, 20.821], [3.415, 5.118, 22.781], [10.042, 1.633, 21.313], [0.974, 1.633, 22.843], [0.972, 5.133, 22.838], [7.372, 10.382, 22.409], [2.903, 10.141, 18.733], [7.915, 9.116, 14.274], [0.653, 3.383, 21.022], [2.126, 10.378, 22.418], [6.226, 8.628, 22.832], [0.654, 10.38, 21.035], [5.937, 4.725, 17.583], [4.002, 6.946, 18.68], [6.22, 5.131, 22.83], [9.694, 1.54, 19.192], [8.662, 5.139, 22.771], [9.245, 3.464, 18.588], [4.141, 3.867, 15.038], [2.204, 8.221, 19.019], [3.937, 4.618, 16.902], [2.124, 6.875, 22.411], [7.225, 9.224, 16.095], [9.885, 8.331, 19.203], [4.784, 1.632, 21.31], [10.205, 7.72, 14.794], [6.222, 1.638, 22.834], [9.266, 9.923, 16.451], [7.652, 9.07, 18.188], [4.793, 8.626, 21.308], [6.99, 2.464, 15.782], [5.9, 10.382, 21.024], [6.805, 0.542, 16.08], [2.125, 3.379, 22.409], [5.907, 6.877, 21.01], [2.5, 2.825, 15.935], [3.081, 0.928, 14.736], [3.796, 10.082, 16.876], [0.886, 0.81, 15.039], [8.668, 7.0, 16.677], [10.014, 6.696, 15.905], [2.328, 5.486, 18.677], [8.576, 2.988, 14.353], [0.118, 2.938, 15.599], [3.87, 8.782, 15.989], [0.634, 7.246, 16.874], [3.057, 1.647, 18.68], [3.54, 7.503, 16.737]]}, "structure_after_r2SCAN": {"cell_angstrom": [10.5, 10.5, 28.0], "elements": "Si Si Si O Si O Si O O O O Si Si Si Si O O Si O Si Si O O Si O Si O O Si O O Si O Si O Si Si O Si Si Si O O O O O O O O Si O O O O Si O O O O O O O O O O O O O O O O O O Hf Hf O O O O O O O O O Hf O O O O O O O O Hf O O O Hf O Hf O O Hf O Hf Hf Hf O O O Hf O O Hf Hf O O Hf O O Hf Hf O O O Hf Hf O O Hf Hf O Hf O O O O Hf Hf O O Hf O O Yb O O O P O O Yb P O O O", "tags": "101111000111011101011101101001101000010001110000010101001001000001010111211112112111222122212111221211221122222222112222112121111211212112121221111111111111", "positions_angstrom": [[2.661, 6.571, 11.337], [4.583, 10.281, 6.077], [5.388, 5.75, 11.015], [7.954, 10.211, 11.926], [0.739, 9.05, 11.504], [7.46, 3.699, 10.007], [7.96, 3.932, 8.463], [3.571, 0.845, 5.319], [2.392, 4.998, 7.581], [3.074, 3.88, 13.5], [5.715, 6.624, 9.671], [8.269, 6.126, 11.668], [2.43, 1.911, 5.836], [2.461, 1.081, 11.328], [5.89, 2.949, 10.032], [3.198, 0.802, 9.91], [4.439, 0.126, 7.68], [1.866, 3.826, 12.433], [9.932, 1.533, 7.335], [9.312, 3.415, 12.934], [7.985, 1.128, 11.144], [4.178, 6.394, 11.913], [4.771, 2.489, 8.858], [8.67, 9.066, 12.853], [5.06, 4.163, 10.761], [3.667, 1.329, 8.482], [2.99, 6.526, 9.746], [2.744, 3.464, 5.408], [8.448, 7.494, 6.634], [8.511, 7.558, 12.321], [1.237, 0.029, 11.175], [3.612, 7.319, 6.364], [1.733, 5.305, 11.773], [7.721, 10.218, 5.895], [0.664, 5.128, 5.715], [2.115, 6.365, 8.412], [6.062, 6.389, 8.102], [8.867, 2.233, 11.938], [2.249, 4.91, 5.956], [8.604, 1.15, 8.189], [9.87, 1.815, 5.732], [1.984, 2.658, 11.317], [10.352, 8.466, 10.27], [8.753, 6.316, 10.104], [9.361, 3.34, 5.394], [0.924, 1.578, 5.267], [7.606, 2.42, 8.004], [9.434, 7.773, 7.912], [8.337, 8.736, 5.593], [9.887, 7.222, 9.351], [4.711, 6.505, 7.242], [3.25, 0.83, 12.696], [7.852, 10.403, 7.508], [6.427, 1.626, 10.867], [9.651, 4.77, 6.138], [9.295, 4.494, 7.71], [0.623, 6.261, 9.006], [6.132, 10.405, 5.55], [3.072, 6.178, 5.308], [9.067, 4.899, 12.352], [4.128, 8.732, 5.778], [7.008, 7.414, 7.328], [8.808, 6.131, 5.803], [6.715, 4.896, 8.092], [2.352, 7.602, 7.374], [10.286, 9.317, 12.796], [8.712, 0.802, 5.152], [1.932, 7.955, 11.775], [2.51, 1.845, 7.463], [8.805, 0.888, 9.752], [6.713, 5.813, 11.914], [0.464, 3.435, 13.27], [8.793, 1.669, 22.794], [1.075, 6.834, 18.86], [9.597, 10.205, 18.486], [10.414, 5.321, 15.616], [4.733, 8.835, 19.26], [8.763, 3.42, 20.84], [9.015, 2.761, 16.816], [5.097, 2.195, 14.97], [1.108, 8.655, 22.868], [6.553, 2.874, 17.681], [6.258, 6.919, 17.932], [10.215, 5.367, 19.26], [4.917, 5.157, 21.324], [8.796, 8.662, 22.804], [8.76, 10.409, 20.848], [2.889, 9.204, 15.053], [6.037, 3.411, 21.028], [3.547, 1.662, 22.806], [8.766, 6.92, 20.838], [6.264, 4.469, 15.57], [0.793, 6.914, 21.038], [2.745, 3.504, 18.014], [4.984, 5.169, 19.287], [7.968, 5.04, 18.444], [3.548, 8.653, 22.794], [7.507, 6.911, 22.42], [1.144, 10.154, 17.745], [10.173, 5.166, 21.325], [0.789, 3.453, 17.759], [5.434, 8.797, 15.448], [7.501, 3.415, 22.42], [3.514, 6.891, 20.846], [8.124, 7.084, 18.664], [0.742, 9.584, 15.802], [10.173, 8.66, 21.337], [3.507, 10.414, 20.849], [3.508, 3.402, 20.84], [3.546, 5.148, 22.8], [10.173, 1.663, 21.332], [1.106, 1.664, 22.862], [1.103, 5.163, 22.858], [7.504, 10.413, 22.428], [3.06, 10.187, 18.774], [8.052, 9.125, 14.311], [0.785, 3.413, 21.042], [2.258, 10.409, 22.438], [6.357, 8.658, 22.852], [0.786, 10.41, 21.054], [6.122, 4.772, 17.638], [4.171, 6.983, 18.704], [6.352, 5.162, 22.849], [9.825, 1.586, 19.222], [8.793, 5.17, 22.791], [9.415, 3.506, 18.597], [4.297, 3.936, 15.094], [2.366, 8.272, 19.051], [4.136, 4.623, 16.963], [2.256, 6.905, 22.431], [7.396, 9.302, 16.121], [10.037, 8.368, 19.232], [4.916, 1.662, 21.33], [10.43, 7.812, 14.847], [6.354, 1.668, 22.853], [9.438, 9.99, 16.497], [7.824, 9.115, 18.194], [4.924, 8.657, 21.327], [7.176, 2.544, 15.82], [6.032, 10.412, 21.044], [7.007, 0.618, 16.039], [2.257, 3.409, 22.429], [6.039, 6.907, 21.029], [2.653, 2.902, 15.976], [3.247, 1.001, 14.739], [3.969, 10.134, 16.944], [1.07, 0.868, 15.089], [8.87, 7.053, 16.7], [10.222, 6.772, 15.94], [2.501, 5.536, 18.665], [8.711, 3.049, 14.38], [0.302, 3.019, 15.619], [4.045, 8.854, 16.042], [0.812, 7.306, 16.937], [3.222, 1.692, 18.716], [3.722, 7.567, 16.776]]}, "run_times": ["melt and quench of 2 cells with the learned potential PET-MAD, 64 runs (156 atoms): 1,892 to 5,159 s each on 4 vCPUs (AMD EPYC, Intel Xeon).", "r²SCAN relaxation in VASP, 128 runs (156 atoms): 728 to 9,802 s each on 16 vCPUs (AMD EPYC, Intel Xeon).", "HSE06 single point in VASP, 4 runs (156 atoms): 1,035 to 1,265 s each on 16 vCPUs (AMD EPYC, Intel Xeon)."]}